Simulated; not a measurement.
{"formula": "Mg6CoVO8", "space_group": "P4/mmm", "property": "Bader charges", "method": {"name": "r²SCAN+U (U = 2.3 eV on Co and 1 eV on V), with Bader's analysis of the density", "program": "our DFT code", "known_error": "In our tests on over 100 crystals, our DFT code's and VASP's mean charges of an element differed by 0.01 e in the median, and by about 0.3 e at most, in perchlorates, where our DFT code's match a calculation with all the electrons."}, "notes": ["Sites are numbered by element in the order of the structure's list, and are given only where an element's atoms differ by 0.05 e or more.", "A Bader charge is not an oxidation state: in a salt it's usually smaller, and in an alloy it also counts how the atoms share the space.", "Our own script averages the atoms' charges, and gives any maximum of the density on a bond between two like atoms of a non-metal or metalloid to those atoms.", "The remaining notes are on the crystal's structure and ground state.", "In our tests on oxides, the gap in r²SCAN with a U missed measured ones by 0.5 eV on average, and was about as often too wide as too narrow.", "r²SCAN+U can choose the wrong magnetic order, or give one to a crystal that really has none."], "caution": "The crystal's structure or ground state is in some doubt; see the notes after the results.", "values": {"mean_charges_e": {"Mg": 1.75, "Co": 1.31, "V": 1.46, "O": -1.66}, "charges_of_unlike_sites_e": {"O1": -1.65, "O2": -1.61, "O3": -1.74, "O4": -1.63}, "mean_basin_volumes_Å3": {"Mg": 4.5, "Co": 8.7, "V": 9.2, "O": 13.3}}, "structure": {"cell": {"a": 4.235, "c": 8.453}, "sites": [["Mg", "1a", 0, 0, 0], ["Mg", "1b", 0, 0, 0.5], ["Mg", "4i", 0, 0.5, 0.2484], ["Co", "1c", 0.5, 0.5, 0], ["V", "1d", 0.5, 0.5, 0.5], ["O", "2e", 0, 0.5, 0.5], ["O", "2f", 0, 0.5, 0], ["O", "2g", 0, 0, 0.25], ["O", "2h", 0.5, 0.5, 0.2478]], "relaxed_in": "r²SCAN+U (U = 2.3 eV on Co and 1 eV on V)", "starting_structure": "a calculated one from the Materials Project"}, "ground_state": {"method": "r²SCAN+U", "program": "our DFT code", "energy_above_hull_meV_per_atom": 71, "magnetic_order": "antiferromagnetic"}, "notes_on_the_results": {"notes": ["The remaining notes are on the crystal's structure and ground state.", "The lowest calculated mixture of competing phases rests on the fitted energy of Co, with which that metal's compounds are usually off by 0.1 eV for each of its atoms, and seldom by over 0.3. Alloys and other metal-rich compounds of Co are left out in r²SCAN+U, and one of them might lower the mixture."]}, "run_times": {"this_property": ["Our DFT code, r²SCAN+U single point with Bader charges (32 atoms, 140 k-points, spin-polarised): 72 s on 16 vCPUs (AMD EPYC)."]}}